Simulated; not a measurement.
{"formula": "ScVO4", "space_group": "I4_1/amd", "property": "quasiparticle band gap", "method": {"name": "G₀W₀ from r²SCAN with the DFT code's correction for the incomplete basis, without phonons or spin–orbit coupling", "program": "The DFT code, with the basis correction from", "known_error": "In our tests on 28 compounds of Ti, V or Cr, G₀W₀ from r²SCAN with the basis correction and the self-energy's diagonal alone missed 9 measured band gaps by 0.3 eV on average (by 6% in the median) and by 0.9 at worst, and was too wide in 7 and too narrow in 2. It lay from 0.27 eV below to 2.61 eV above the 19 measured optical gaps, which excitons can lower, and differed from them by 32% in the median. Spin–orbit coupling was included in 24 of those tests."}, "notes": ["Excitons absorb light below this gap: by some tens of meV in a covalent semiconductor, by up to several tenths of an eV in an oxide, and by 1 to 4 eV where molecular ions or separate groups, such as NO₂⁻ or VO₄³⁻, hold them."], "values": {"band_gap_eV": 4.43, "gap_type": "direct", "valence_top_at": "Γ", "conduction_bottom_at": "Γ", "least_direct_gap_eV": 4.43, "numerical_error_eV": 0.25, "quasiparticle_weight_at_valence_top": 0.74, "quasiparticle_weight_at_conduction_bottom": 0.75, "gap_between_the_same_states_in_r²SCAN_eV": 3.02, "gap_between_the_same_states_with_bare_exchange_eV": 15.0}, "measured": ["Measured: optical gap 3.49 eV (77 K, lowest band of the luminescence excitation spectrum)."], "structure": {"origin_choice": 2, "cell": {"a": 6.78, "c": 6.118}, "sites": [["Sc", "4a", 0, 0.75, 0.125], ["V", "4b", 0, 0.25, 0.375], ["O", "16h", 0, 0.0571, 0.197]], "relaxed_in": "r²SCAN", "starting_structure": "a measured one from the Crystallography Open Database"}, "ground_state": {"method": "r²SCAN", "program": "dft", "energy_above_hull_meV_per_atom": 0, "band_gap_eV": 3.02, "magnetic_order": "none"}, "notes_on_the_results": {"notes": ["On 64 k-points, with the screening and the empty bands cut off at 100 eV, G₀W₀'s gap is an unconverged 4.66 eV between the final edge states. Extrapolating the mesh, from 32 and 64 points, changes that by −0.01 eV. The DFT code's own correction for the incomplete basis, taken from two further runs on that finer mesh, one without it and one with it and with the program's own choice of bands and screening cutoff, changes it by −0.22 eV. The numerical error is about ±0.25 eV, mostly from the basis. The basis's share of that error isn't measured for this crystal, but is taken as 40% of the correction, and at least 0.25 eV.", "The compact d levels of V converge very slowly with the basis in GW, so where they form a band edge, the gap rests on the DFT code's correction for that basis, and may be off by a few tenths of an eV. Its accuracy isn't established for V, where the error may be larger.", "As is usual, this G₀W₀ takes only the self-energy's diagonal, and linearises the quasiparticle equation. The weights Z are from the runs without the basis correction.", "The DFT code gives the quasiparticle levels and their correction for the basis, and our own scripts extrapolate them in k-points and interpolate them onto a denser mesh of k-points."]}, "run_times": {"this_property": ["G₀W₀@r²SCAN quasiparticle energies with their ground state, 2 runs (12 atoms, 367 bands, 100 eV screening cutoff): 3.1 min (32 k-points) and 13 min (4×4×4 k-mesh) on 4 vCPUs.", "r²SCAN single point with band energies (12 atoms, 4×4×4 k-mesh, bands at 10 k-points): 7 s on 4 vCPUs (AMD EPYC).", "G₀W₀@r²SCAN quasiparticle energies without the basis correction, with their ground state (12 atoms, 4×4×4 k-mesh, 367 bands, 100 eV screening cutoff): 52 s on 4 vCPUs (Intel Xeon).", "G₀W₀@r²SCAN quasiparticle energies with the basis correction, with their ground state (12 atoms, 4×4×4 k-mesh, 279 bands, 100 eV screening cutoff): 55 s on 4 vCPUs (Intel Xeon).", "Together these used 73 vCPU-minutes."]}}